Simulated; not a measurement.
{"formula": "HfP2S8", "space_group": "C2/m", "property": "one free layer's structure and bands, and the energy to peel it off the crystal", "method": {"name": "r²SCAN+rVV10, with HSE06 for the gap that is marked so", "program": "dft", "known_error": "In our tests its exfoliation energies lay within the wide scatter of measurements for three crystals and 35% under the one measurement for a fourth, the gaps of 11 monolayers were on average a fifth narrower than tunnelling spectra give on a substrate (which itself narrows them), and the ionisation energies of three dichalcogenides were within 0.15 eV of the usual values on a substrate, so that with the narrow gaps their affinities came out 0.4 to 0.6 eV too large, while wide-gap BN's ionisation energy was 1.5 eV too small. Those tests were all without HSE06."}, "notes": ["Here k is in the reciprocal vectors of the layer's cell.", "The layer's other figures leave out spin–orbit coupling.", "The shortest contact between the crystal's layers is S–S.", "The layer was relaxed with about 14 Å of vacuum between its images, keeping its symmetry, and wasn't tested for distortions or unstable vibrations. Its cell is converged to about 0.3% by its stress, with any steps made between relaxations in fixed cells.", "The space group and the ground state are the bulk crystal's, as are the sizes of the errors in the later notes, though their warnings about the method hold for the layer too."], "caution": "Some of these results are doubtful; see the notes after them.", "structure": {"free_layer": {"layer_group_in_its_standard_setting": "p112/m", "cell": {"a": 5.727, "b": 9.259, "gamma": 95.16}, "columns": ["element", "x", "y", "height_Å"], "atoms": [["Hf", 0.0, 0.0, 0.0], ["P", 0.4362, 0.2228, 0.0], ["P", 0.5638, 0.7772, 0.0], ["S", 0.2818, 0.126, -1.653], ["S", 0.7181, 0.874, -1.653], ["S", 0.2112, 0.7612, 0.0], ["S", 0.3359, 0.4389, 0.0], ["S", 0.6641, 0.5611, 0.0], ["S", 0.7888, 0.2387, 0.0], ["S", 0.2818, 0.126, 1.653], ["S", 0.7181, 0.874, 1.653]], "relaxed_in": "r²SCAN+rVV10"}, "bulk_crystal": {"cell": {"a": 9.257, "b": 10.051, "c": 5.706, "beta": 94.97}, "sites": [["Hf", "2a", 0, 0, 0], ["P", "4i", 0.2213, 0, 0.436], ["S", "4i", 0.2383, 0, 0.7901], ["S", "4i", 0.439, 0, 0.3355], ["S", "8j", 0.1253, 0.1649, 0.2822]], "relaxed_in": "r²SCAN+rVV10", "starting_structure": "a calculated one from the Alexandria database"}}, "values": {"exfoliation_energy_meV_per_Å2": 14.2, "exfoliation_energy_meV_per_atom": 68, "layer_band_gap_eV": 1.19, "layer_gap_is_direct": true, "layer_valence_top_at": "k = (0.5, 0)", "layer_conduction_bottom_at": "k = (0.5, 0)", "layer_band_gap_hse06_eV": 1.9, "layer_band_gap_with_spin_orbit_eV": 1.19, "layer_ionisation_energy_eV": 5.97, "layer_electron_affinity_eV": 4.78, "layer_magnetic_order": "none", "layer_thickness_between_outermost_nuclei_Å": 3.31, "layer_strain_when_freed_percent": {"least": -0.1, "greatest": 0.4}, "layer_spacing_in_the_crystal_Å": 5.03, "shortest_contact_between_layers_Å": 3.63}, "ground_state": {"method": "r²SCAN+rVV10", "program": "dft", "energy_above_hull_meV_per_atom": 89, "magnetic_order": "none"}, "notes_on_the_results": {"notes": ["Where the edges lie is less sure than the gap, since other valleys may come close.", "In HSE06, by the DFT code, at the same positions and without spin–orbit coupling, the layer's gap is 1.90 eV, direct or nearly so. The crystal's gap in HSE06 is 1.73 eV.", "In the DFT code's r²SCAN+rVV10, the layer's gap is 1.19 eV with spin–orbit coupling and 1.19 eV without.", "The remaining notes are on the crystal's structure and ground state.", "Another structure of this formula, one built by analogy with a form of NbP₂S₈, in space group P-4n2, lies 86 meV per atom below the crystal.", "At its size, the gap in r²SCAN+rVV10 is typically 20 to 40% too narrow, by our tests, and can be under half the real one."]}, "run_times": {"this_property": ["r²SCAN+rVV10 single point, 6 runs (11 atoms): from 9 s (72 k-points) to 24 s (12 k-points, cell with vacuum) on 4 vCPUs, summing to 87 s.", "r²SCAN+rVV10 single point, 2 runs (11 atoms, 72 k-points): 7 s each on 16 vCPUs.", "r²SCAN+rVV10 relaxation in a fixed cell, 5 runs (11 atoms, 12 k-points, cell with vacuum): from 6 s (6 steps) to 8 s (5 steps) on 16 vCPUs, summing to 34 s.", "r²SCAN+rVV10 single point with band energies, 6 runs (11 atoms, 12 k-points, cell with vacuum): from 5 s to 18 s (both of those: bands at 20 k-points) on 16 vCPUs, summing to 53 s.", "HSE06 single point with band energies (11 atoms, 6 k-points, bands at 3 k-points, cell with vacuum): 17 s on 32 vCPUs (Intel Xeon).", "HSE06 single point with band energies (11 atoms, 75 k-points, bands at 2 k-points): 18 s on 16 vCPUs (AMD EPYC).", "r²SCAN+rVV10+SOC single point with band energies (11 atoms, 8 k-points, bands at 12 k-points, cell with vacuum): 10 s on 16 vCPUs (AMD EPYC).", "Together these used 49 vCPU-minutes."]}}